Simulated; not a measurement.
{"formula": "MgAg2Zn2", "space_group": "C2/m", "property": "orbital make-up of the electronic states", "method": {"name": "r²SCAN, with Löwdin's projections of the states", "program": "our DFT code", "known_error": "In our tests on 61 crystals, our DFT code and VASP agreed within 0.05 eV on a centre and 1 point on a share nine times in ten, but another choice of orbitals often changes a share by 10 to 60% of itself, and typically moves a centre by 0.1 eV, or by 0.3 for an early metal's d and 0.7 for a metal's p."}, "notes": ["Our DFT code projects the states on free atoms' orbitals, made orthogonal by Löwdin's method, and our own script averages over energy, so counts and shares are approximate.", "A shell's centre is the mean energy of the middle 80% of its filled states, over all its element's atoms, and its marks are the means around their 10% and 90% points. Its count includes its share of the bonds, so a formally empty shell has one too.", "In our tests against measurement (in arXiv:1505.05245 and arXiv:2007.11150), r²SCAN put the d states of Zn and Cd 1.6 to 3.2 eV too high.", "Energies are from the Fermi level, and states are counted down to −12 eV, or −17 for Zn 3d. A shell may have gaps between its marks, so its centre is a mean and needn't be a level. Weight in a distant band can pull a mark far out, and the centre too.", "Densities of states are of both spins, and are converged to about 5%, except beside narrow peaks and in dips. Those at the Fermi level are averaged over about 0.1 eV, so beside a steep edge they take in its tail."], "caution": "Some of these results are doubtful; see the notes after them.", "structure": {"cell": {"a": 8.663, "b": 4.144, "c": 6.156, "beta": 132.92}, "sites": [["Mg", "2a", 0, 0, 0], ["Ag", "4i", 0.4146, 0, 0.2052], ["Zn", "4i", 0.1931, 0, 0.6052]], "relaxed_in": "r²SCAN", "starting_structure": "a calculated one from the Alexandria database"}, "values": {"filled_shells": {"Ag 4d": {"electrons_per_atom": 9.9, "centre_eV": -5.52, "lower_mark_eV": -6.7, "upper_mark_eV": -4.6}, "Zn 3d": {"electrons_per_atom": 10.0, "centre_eV": -7.82, "lower_mark_eV": -8.1, "upper_mark_eV": -7.2}}, "states_at_the_fermi_level_per_eV_per_atom": 0.24, "mean_states_per_eV_per_atom_in_ranges_from_the_fermi_level": {"−1.5 to 0 eV": 0.26, "−0.3 to 0 eV": 0.25, "0 to 0.3 eV": 0.23, "0 to 1.5 eV": 0.26}, "shares_at_the_fermi_level_percent": {"Ag 4d": 5, "Zn 3d": 1, "the rest": 94}, "states_at_the_fermi_level_per_eV_per_atom_of_its_element": {"Ag 4d": 0.03, "Zn 3d": 0.004}}, "ground_state": {"method": "r²SCAN", "program": "our DFT code", "energy_above_hull_meV_per_atom": 36, "magnetic_order": "none"}, "notes_on_the_results": {"notes": ["Within 1.5 eV of the Fermi level the density of states, per eV and atom and averaged over about 0.1 eV, is highest (0.33) at +1.15 eV. Within 1.5 eV of the Fermi level it is lowest (0.22) at +0.30 eV.", "The rest of the states lies in shells that aren't named, such as most elements' outer s, or in no orbital, as between the atoms. At the Fermi level it is so large that the named shells are a poor description. Most metals' empty p shells aren't projected on, so their neighbours' counts and shares take in part of that weight."]}, "run_times": {"this_property": ["Our DFT code, r²SCAN single point with density of states (5 atoms, 10×10×10 k-mesh, 19×19×19 k-mesh for the density of states): 28 s on 16 vCPUs (AMD EPYC)."]}}